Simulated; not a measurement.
{"formula": "Tl2Ag2US4", "space_group": "C2/m", "property": "a calculation that gave no result", "of": {"calculation": "harmonic phonons", "settings": {"functional": "r2SCAN", "listed": true}}, "method": {"name": "harmonic phonons, for the crystal as relaxed in r²SCAN", "program": "dft"}, "notes": ["The remaining notes are on the crystal's structure and ground state.", "A partly filled 5f shell has several states in r²SCAN, and a calculation can end in one that is up to 0.1 eV per atom above the lowest, with another gap and another ranking of the magnetic orders.", "The ground state's moments on uranium are the spins alone, without the orbital moments that spin–orbit coupling brings. The real moments on uranium, and their order, may be quite different, or they may vanish.", "r²SCAN puts the filled 5f levels of uranium too high and the empty ones too low, so the real gap may be much wider than r²SCAN's.", "With spin–orbit coupling a gap in r²SCAN is usually too narrow, so it needn't be nearer the real one than the gap without.", "r²SCAN can choose the wrong magnetic order, or give one to a crystal that really has none."], "caution": "The crystal's structure or ground state is in some doubt; see the notes after the results.", "structure": {"cell": {"a": 14.103, "b": 4.184, "c": 9.482, "beta": 127.77}, "sites": [["Tl", "4i", 0.3795, 0, 0.2767], ["Ag", "4i", 0.3015, 0, 0.6313], ["U", "2a", 0, 0, 0], ["S", "4i", 0.0753, 0, 0.3402], ["S", "4i", 0.349, 0, 0.9366]], "relaxed_in": "r²SCAN", "starting_structure": "a calculated one, made by putting other elements into a structure from the Materials Project or the Crystallography Open Database and relaxing it with the learned potential PET-OMat"}, "ground_state": {"method": "r²SCAN", "program": "dft", "energy_above_hull_meV_per_atom": 0, "magnetic_order": "ferromagnetic", "kind_of_order_is_decided_in_this_method": false}, "notes_on_the_results": {"notes": ["It was stopped before it finished.", "The remaining notes are on the crystal's structure and ground state.", "The magnetic order is undecided, since the lowest states are too close to rank with confidence.", "The magnetic order is in doubt, since the runs that ranked the orders may have filled the orbitals differently."]}, "run_times": {"this_calculation": ["r²SCAN single point, 45 runs (spin-polarised): from 5.1 min (9 atoms, 256 k-points) to 61 min (18 atoms, 128 k-points) on 16 vCPUs, summing to 18 h.", "r²SCAN single point, 40 runs (18 atoms, 128 k-points, spin-polarised): 6.2 to 24 min each on 32 vCPUs, summing to 9.2 h.", "PBEsol+U single point, 4 runs (9 atoms, spin-polarised): from 4 s (24 k-points, light settings) to 2.8 min (48 k-points) on 4 vCPUs, summing to 3.5 min.", "PBEsol+U single point (9 atoms, 192 k-points, spin-polarised): 80 s on 16 vCPUs (Intel Xeon).", "PBEsol+U search for the lowest filling of the orbitals, 2 runs (9 atoms, spin-polarised, light settings): 14 s (16 k-points) and 4.3 min (24 k-points) on 4 vCPUs (Intel Xeon).", "PBEsol+U relaxation (9 atoms, 48 k-points, spin-polarised, 15 steps): 10 min on 4 vCPUs (Intel Xeon).", "PBEsol+U relaxation, 2 runs (9 atoms, spin-polarised): 64 s (84 k-points, 7 steps) and 3.1 min (192 k-points, 2 steps) on 16 vCPUs.", "PBEsol+U single point with band energies, 2 runs (9 atoms, 192 k-points, spin-polarised): 22 s (bands at 29 k-points) and 78 s (bands at 346 k-points) on 16 vCPUs.", "PBEsol+U DFPT permittivity and Born charges with their ground state (9 atoms, 120 k-points, 144-point k-mesh for the field's response in a reduced basis, 3,072-point k-mesh for the sum of the electric susceptibility, spin-polarised): 7.6 min on 16 vCPUs (AMD EPYC).", "Together these used 591 vCPU-hours."]}}